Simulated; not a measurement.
{"film": "amorphous In–Ga oxide (In:Ga = 3:1)", "defect": "one added H", "method": "Plane-wave PAW DFT in VASP 6.6.1, with the potentials In_d, Ga_d_GW, Zn, O and H, at 450 eV, in a periodic amorphous cell of about 72 metal atoms, made self-consistent at the one k-point (¼, ¼, ¼). Each run begins with a rough one in PBEsol, which in a charged cell gives a BRMIX warning, as it starts from neutral atoms. Every run is a single point at a structure that r²SCAN relaxed in our DFT code, in a cell that a learned potential had quenched. A defect's structure is a minimum from a search about one site. It needn't be the lowest there, nor its charge the stable one. The cell has one defect for about 100 O, and a uniform background cancels any charge. Its O are matched to the perfect film's by the least movement, which also names any vacant site, and a distance from the defect is from the nearest of that site and its H. r²SCAN and LAK are meta-GGAs, and HSE06 is a screened hybrid. A quadrupole coupling, as NMR sees it, is C_Q = eQV_zz/h, where V_zz is the largest principal value in size of the electric field gradient at the nucleus, with the atoms at rest and no spin. η is that tensor's asymmetry, from 0 to 1, and near 1 the sign of C_Q means little. Q is 2.85783 for ²H, −25.58 for ¹⁷O, 772 for ¹¹⁵In, 107 for ⁷¹Ga and 122 for ⁶⁷Zn, in mb (Pyykkö, Mol. Phys. 116, 1328, 2018), the last good to 8%. The cores are frozen, so their polarisation is left out. The atoms described are any H, any hydroxyl's O, the nearest metal to any H on metal and, where electrons are trapped, the nearby metal or pair of metals whose spheres gain most s electrons in r²SCAN. Beside an H, those must also match the metals that hold the electrons in our DFT code. If that leaves no O or no metal, the most changed one is added, which is that within 4 Å whose 1s level the defect moves most, up or down. In, Ga and Zn count as bonded to O within 2.65, 2.35 and 2.5 Å, and to H within 2.45, 2.2 and 2.25, and H to O within 1.3.", "film's_making": "The film is modelled by 8 cubic, periodic and stoichiometric cells of 180 atoms, with no surface and no hydrogen of their own. A learned potential cooled each from a melt, at 10 K/ps from 1,900 to 700 K, at no pressure. r²SCAN relaxed the cells to zero pressure, though a cube keeps a shear stress of about 1 GPa, and aged them: it put a vacancy (neutral, and +2) or a proton at each O, or a hydride beside each metal atom, relaxed, undid that and relaxed again, and kept any form that was over 0.04 eV lower with no O–O or metal–metal bond. A wider search can still find lower ones. A sputtered or ALD film isn't made so, and its structure may differ.", "known_errors": "Against PySCF's r²SCAN with all electrons in 11 small molecules, the gradients at In, Ga and Zn were on average 10 to 12% too small with the usual potentials, and 2 to 4% with semicore ones, which free the next s and p shells. With either they were about 4% too small at O, and 3% too large at H. In four cells of amorphous InGaZnO₄, semicore potentials raised In's by 10%, Ga's by 9% and Zn's by 4%. No value here is corrected for that. In five defects' cells with the usual potentials, a cutoff of 600 eV or four k-points moved an element's in r²SCAN by under 1% on average. No larger cell was tried, and no second code has repeated a film.", "lab_check": "Against seven measured couplings of Zn, Ga and O in crystalline oxides and hydroxides, r²SCAN's median miss was 20%, which misses our bar of 15%, LAK's 20% and HSE06's 18%. r²SCAN's were 20 to 26% too small at three Ga, 43% at the one Zn, and up to 17% too large at three O. With semicore potentials, which we tried afterwards, its median miss was 18%. We found none at In or H, or in a film.", "series": "Quadrupole couplings: added H atoms in amorphous In–Ga oxide (In:Ga = 3:1)", "cell": {"name": "cell 8, site 91", "atoms_with_no_defect": "In54 Ga18 O108", "side_Å": 13.25, "film's_density_g/cm³": 6.51}, "charge": "−1", "hydrogen_is": "a hydroxyl", "atoms_within_4_Å_of_the_defect_or_described_below,_by_their_numbers_in_this_cell,_xyz_in_Å": "H 180: 0.00 0.00 0.00; O 145: 0.16 -0.70 0.67; O 140: 0.88 0.33 -1.68; O 135: -0.79 1.73 1.23; O 173: -2.02 -0.45 -0.92; In 29: 1.89 -1.37 -0.61; Ga 61: -2.32 1.05 0.15; In 44: 0.71 0.52 2.41; In 27: -1.28 -2.35 0.11; In 6: -0.77 -0.70 -2.62; O 172: -0.01 -2.43 -1.54; O 91: 2.52 -0.64 1.43; In 26: 1.68 2.20 -1.89; O 96: -2.19 2.76 -0.64; O 115: -3.21 0.63 1.81; O 177: 1.47 3.45 -0.22; In 0: -0.58 3.78 0.36; O 156: 0.09 -1.14 3.71; O 80: 3.73 -0.41 -1.05; In 34: -1.55 -2.24 2.80; O 105: 2.24 -3.22 0.70", "about_this_form": ["In r²SCAN this form's highest filled level lies over the conduction edge or within 0.3 eV of it, so in a larger cell the band may take its electrons.", "Its H is bonded as at charge +1, and metals nearby trap the two further electrons. Except in Ga-rich films with no In, such forms nearly always lie over their site's form at +1 in HSE06, even with the Fermi level at the conduction edge."], "nuclei": [{"nucleus": "²H of atom 180", "is": "a hydroxyl's H", "neighbours_(and_how_many_O_each_metal_has)": "nearest O at 0.977 and 1.93 Å; its O has In at 2.19 Å (6 O), In at 2.26 Å (7 O), In at 2.26 Å (5 O)", "C_Q_MHz": {"r²SCAN": 0.257, "LAK": 0.256, "HSE06": 0.26}, "η": {"r²SCAN": 0.04, "LAK": 0.04, "HSE06": 0.04}}, {"nucleus": "¹⁷O of atom 145", "is": "a hydroxyl's O", "neighbours_(and_how_many_O_each_metal_has)": "In at 2.19 Å (6 O), In at 2.26 Å (7 O), In at 2.26 Å (5 O); H at 0.977 Å", "from_the_defect_Å": 0.98, "in_the_perfect_film": "In at 2.05 Å (5 O), In at 2.05 Å (5 O), In at 2.22 Å (6 O)", "moved_from_there_Å": 1.14, "in_the_perfect_film_in_r²SCAN": {"C_Q_MHz": 4.97, "η": 0.7}, "C_Q_MHz": {"r²SCAN": -5.15, "LAK": -5.59, "HSE06": -5.1}, "η": {"r²SCAN": 0.69, "LAK": 0.62, "HSE06": 0.76}}, {"nucleus": "¹¹⁵In of atom 34", "is": "a metal with a share of the trapped electrons", "neighbours": "O at 2.06, 2.12, 2.18 and 2.38 Å; nearest metal In at 2.71 Å", "from_the_defect_Å": 3.91, "in_the_perfect_film": "O at 2.05, 2.06, 2.07, 2.13 and 2.14 Å; nearest metal In at 3.05 Å", "moved_from_there_Å": 0.29, "s_electrons_gained_in_r²SCAN": 0.14, "in_the_perfect_film_in_r²SCAN": {"C_Q_MHz": -101, "η": 0.7}, "C_Q_MHz": {"r²SCAN": -247, "LAK": -274, "HSE06": -276}, "η": {"r²SCAN": 0.36, "LAK": 0.34, "HSE06": 0.34}}, {"nucleus": "¹¹⁵In of atom 27", "is": "a metal with a share of the trapped electrons", "neighbours": "O at 2.08, 2.12, 2.17, 2.26 and 2.28 Å; nearest metal In at 2.71 Å", "from_the_defect_Å": 2.68, "in_the_perfect_film": "O at 2.05, 2.05, 2.06, 2.10 and 2.26 Å; nearest metal In at 3.05 Å", "moved_from_there_Å": 0.18, "s_electrons_gained_in_r²SCAN": 0.05, "in_the_perfect_film_in_r²SCAN": {"C_Q_MHz": -115, "η": 0.18}, "C_Q_MHz": {"r²SCAN": -192, "LAK": -209, "HSE06": -212}, "η": {"r²SCAN": 0.31, "LAK": 0.28, "HSE06": 0.28}}], "other_atoms_within_4_Å": {"columns": "the atom (and its neighbours), its distance from the defect in Å, C_Q in MHz in the perfect film in r²SCAN, the same here in r²SCAN, LAK and HSE06, and η here in r²SCAN", "rows": ["O 140 (In3) 1.93 5.40 4.69 4.35 5.02 0.68", "O 135 (In3Ga) 2.26 1.90 -1.45 -1.45 -1.47 0.81", "O 173 (In3Ga) 2.27 -2.98 -3.09 -3.00 -3.21 0.43", "In 29 (7 O, was 6 O) 2.42 -134 104 104 107 0.38", "Ga 61 (5 O) 2.55 14.1 12.7 12.8 13.2 0.80", "In 44 (6 O) 2.56 106 114 111 118 0.78", "In 6 (6 O) 2.81 127 102 101 105 0.31", "O 172 (In3Ga) 2.88 2.32 -2.66 -2.50 -2.76 0.18", "O 91 (In3Ga) 2.97 1.59 -2.50 -2.48 -2.53 0.78", "In 26 (4 O) 3.35 219 206 202 219 0.20", "O 96 (In2Ga) 3.58 4.35 4.36 3.92 4.64 0.33", "O 115 (In2Ga2) 3.74 -4.12 -4.10 -3.96 -4.21 0.60", "O 177 (In2Ga) 3.75 6.20 6.22 5.75 6.48 0.54", "In 0 (5 O) 3.84 198 206 203 218 0.69", "O 156 (In4) 3.88 -1.68 -2.20 -2.10 -2.37 0.70", "O 80 (In2Ga) 3.89 3.29 3.73 3.51 3.91 0.54", "O 105 (In2Ga2) 3.99 -3.34 -2.83 -2.72 -2.88 0.63"]}, "run_times": ["r²SCAN ground state, with core levels and field gradients, in VASP, 2 runs (180 to 181 atoms): 496 to 724 s each on 16 vCPUs (AMD EPYC).", "LAK ground state, with core levels and field gradients, in VASP (181 atoms): 1,147 s on 16 vCPUs (AMD EPYC).", "HSE06 ground state, with core levels and field gradients, in VASP (181 atoms): 2,142 s on 16 vCPUs (AMD EPYC)."]}